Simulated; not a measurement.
{"formula": "KMoO3(IO3)", "space_group": "P2_1/c", "property": "dielectric response", "method": {"name": "r²SCAN perturbation theory, at 0 K", "program": "dft", "known_error": "In our tests against measurements, in r²SCAN, electronic permittivities under 5, in transition metals' compounds, were typically 10% off (4 crystals), and static ones under 20 were 4% off (85, mostly measured at room temperature)."}, "notes": ["The indices and the reflectance, at normal incidence, hold well below the gap and above the vibrations, and the polarisability is by Clausius and Mossotti's relation. A single permittivity is a mean over directions, and the single index and the reflectance follow from the mean electronic permittivity. The principal indices are listed lowest first, and the birefringence is their spread.", "Tensors have x along a and y in the plane of a and b, and a Born tensor is that of the atom at its site's listed position, with a row for each direction of the field. An element's sites are numbered in the structure's order.", "The listed frequencies are harmonic, at Γ and transverse, with each degenerate set given once. Stability away from Γ wasn't calculated.", "The values leave out spin–orbit coupling.", "The remaining notes are on the crystal's structure and ground state.", "In a wide-gap oxide of Ti, V, Nb, Ta, Mo or W, the gap in r²SCAN is typically 0 to 15% below the measured edge of absorption, by our tests."], "caution": "Some of these results are doubtful; see the notes after them.", "values": {"static_permittivity": 12.1, "electronic_permittivity": 3.61, "ionic_permittivity": 8.51, "refractive_index": 1.9, "principal_refractive_indices": [1.73, 1.933, 2.024], "birefringence": 0.295, "reflectance_below_the_gap": 0.096, "electronic_polarisability_Å3_per_formula_unit": 15.6, "static_permittivity_tensor": [[7.04, 0, -0.8], [0, 19.9, 0], [-0.8, 0, 9.46]], "electronic_permittivity_tensor": [[3.08, 0, -0.24], [0, 4.1, 0], [-0.24, 0, 3.65]], "born_charges_e": [{"site": "K", "mean": 1.32, "tensor": [[1.58, -0.06, 0.13], [0, 1.16, 0.07], [0.1, 0.04, 1.24]]}, {"site": "Mo", "mean": 5.49, "tensor": [[3.66, -0.01, -0.66], [-1.38, 7.89, -0.18], [0.25, -0.53, 4.93]]}, {"site": "I", "mean": 3.73, "tensor": [[2.92, -0.81, -0.52], [-0.47, 4.03, -0.1], [-1.2, 0.56, 4.24]]}, {"site": "O1", "mean": -1.21, "tensor": [[-1.45, 0.04, -0.41], [0.44, -0.88, 0.25], [-0.41, 0.01, -1.29]]}, {"site": "O2", "mean": -1.75, "tensor": [[-1.05, -0.12, 0.03], [0.13, -1.51, 0.77], [0.15, 0.75, -2.68]]}, {"site": "O3", "mean": -1.82, "tensor": [[-1.34, 0.12, -0.38], [0.82, -1.95, 1.17], [-0.95, 0.89, -2.18]]}, {"site": "O4", "mean": -1.89, "tensor": [[-1.81, -0.83, 0.86], [-0.39, -1.86, 0.2], [0.93, 0.67, -1.99]]}, {"site": "O5", "mean": -1.34, "tensor": [[-1.85, 0.37, 0.64], [0.14, -1.1, 0], [0.86, -0.19, -1.07]]}, {"site": "O6", "mean": -2.54, "tensor": [[-0.66, -0.17, 0.33], [-0.14, -5.77, -0.19], [0.27, -0.02, -1.2]]}], "infrared_active_frequencies_cm-1": [59, 74, 76, 87, 88, 97, 101, 103, 115, 123, 127, 128, 148, 152, 164, 169, 177, 184, 184, 193, 214, 229, 244, 246, 263, 268, 310, 319, 337, 357, 366, 374, 383, 398, 415, 422, 426, 442, 445, 633, 661, 691, 713, 718, 815, 843, 850, 858, 875, 939, 953], "permittivity_that_each_adds": [0.62, 0.3, 0.14, 0.04, 0.02, 0.6, 0.3, 0.04, 0.59, 0.37, 0.59, 0.08, 0.42, 0.19, 0.5, 0.06, 0.37, 0.08, 0.02, 0.25, 0.13, 0.11, 0.21, 0.02, 0.01, 0.34, 0.16, 0.02, 0.02, 0.06, 0.18, 0.06, 0.11, 0.07, 0.12, 0.01, 0.01, 0.07, 0.03, 0.7, 0.25, 0.01, 0.01, 0.0, 0.08, 0.01, 0.04, 0.0, 0.04, 0.0, 0.03], "other_optical_frequencies_cm-1": [49, 73, 78, 83, 85, 87, 89, 96, 102, 105, 110, 115, 125, 132, 135, 138, 163, 169, 169, 179, 186, 187, 202, 210, 222, 230, 231, 265, 286, 325, 344, 344, 360, 367, 370, 373, 396, 400, 415, 442, 462, 470, 639, 661, 665, 701, 719, 819, 835, 852, 856, 874, 940, 961], "highest_polar_longitudinal_frequency_cm-1": 970}, "structure": {"cell": {"a": 7.536, "b": 7.497, "c": 10.77, "beta": 112.26}, "sites": [["K", "4e", 0.0847, 0.2302, 0.4259], ["Mo", "4e", 0.4889, 0.4984, 0.2199], ["I", "4e", 0.3092, 0.6756, 0.4552], ["O", "4e", 0.0651, 0.7145, 0.3519], ["O", "4e", 0.2703, 0.5473, 0.589], ["O", "4e", 0.268, 0.5693, 0.1011], ["O", "4e", 0.3487, 0.0259, 0.8678], ["O", "4e", 0.3555, 0.0505, 0.3566], ["O", "4e", 0.4717, 0.2421, 0.6981]], "relaxed_in": "r²SCAN", "starting_structure": "a calculated one from the Materials Project"}, "ground_state": {"method": "r²SCAN", "program": "dft", "energy_above_hull_meV_per_atom": 0, "magnetic_order": "none"}, "notes_on_the_results": {"notes": ["The k-mesh may be coarse for the vibrations. It wasn't refined further, since a small error in their forces would change the static permittivity by under 4%.", "Of the 8.51 that the ions add to the mean permittivity, 0.70 comes from the vibration at 633 cm⁻¹ (kinetic energy 94% O). The lowest vibration that adds 0.1 or more is at 59 cm⁻¹ (60% I and 26% O), and adds 0.62. The polar vibrations' mean frequency, weighted by what each adds and taken over inverse squares, is 123 cm⁻¹.", "The lowest optical vibration's kinetic energy is 44% Mo, 29% O, 14% K and 13% I, and the highest one's 92% O.", "The structure's symmetry forbids piezoelectricity."]}, "run_times": {"this_property": ["r²SCAN DFPT Γ-point phonons, permittivity and Born charges with their ground state (36 atoms, 3×3×3 k-mesh, further k-points of its own for the field's response): 2.2 min on 16 vCPUs (AMD EPYC)."]}}